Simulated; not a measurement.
{"material": "amorphous Ga₂₉Ge₁₂Te₅₉", "family": "selector and phase-change alloys", "design": {"base": "Te", "second": "Ga", "second_percent": 29, "third": "Ge", "third_percent": 12, "fourth": null, "fourth_percent": 0}, "nominal_atomic_percent": {"Ga": 29.0, "Ge": 12.0, "Te": 59.0}, "method": "One cell of this glass, which learned potentials quenched from the melt and DFT then relaxed. One cell's values scatter about the glass's. The melts were cooled under a load, which was chosen to bring six trial glasses near their measured densities. So fast a quench leaves more disorder than a real glass has, and the composition may really crystallise or unmix. VASP then calculated the cells in r²SCAN+rVV10 at one k-point, without spin. A cell counts as relaxed if no force is over 0.15 eV/Å. A learned potential proposes how the ions follow a strain or a field, and directions in which it slides are pinned. That can leave one cell's modulus a fifth too high. The moduli are Voigt's averages, an upper bound. Neighbours are counted within 0.4 Å of the sum of their covalent radii but not across four-membered rings, and their means are over the atoms. The mean bond length averages each kind of bond's median. The formation energy is from the elements' crystals and molecules, whose runs had their own cutoff and k-meshes, with no correction. The electrons' responses are plain r²SCAN's. The spectrum is of independent electrons on a finer mesh, with the empty bands raised by HSE06's shift. Tauc's line is fitted where α is 100,000 to 400,000 per cm. The index is at 1550 nm, from that spectrum alone. The index leaves out the defects' absorption, below the Tauc gap or under 0.25 eV in r²SCAN. A nearly gapless cell's index can be a fifth from the others'.", "check_against_measurements": {"summary": "Against measurements on chalcogenide films and glasses, this method's mean error, and its root-mean-square error in a change, were: density 3% low and 4% (32 cases, and 1 with no value); Young's modulus 14% low and 20% (32 cases); index 7% high and 11% (18 cases); dielectric constant κ 4% high and 24% (8 cases, and 2 with no value); Tauc gap 22% low and 29% (27 cases). Over amorphous materials of all sorts, they were 1% high and 2% for 50 bond lengths, and 1% high and 13% for 53 coordination numbers. Between like materials the Tauc gap did no better than predicting no change. There were too few cases to judge dielectric constant κ. No formation energy or thermal conductivity was compared.", "properties": {"density": {"bar": "met", "least_change_taken_as_resolved": "10%"}, "Young's modulus": {"bar": "missed, with an error in a change of 20%, against a bar of 13% and 44% for predicting no change", "least_change_taken_as_resolved": "22%"}, "refractive index": {"bar": "missed, with an error in a change of 11%, against a bar of 3.5% and 22% for predicting no change", "least_change_taken_as_resolved": "13%"}, "mean bond length": {"bar": "missed, with an error in a change of 2.7% among films, against a bar of 2% and 22% for predicting no change", "least_change_taken_as_resolved": "4%"}, "mean coordination number": {"bar": "missed, with an error in a change of 13% (15% among films), against a bar of 10% and 69% for predicting no change", "least_change_taken_as_resolved": "17%"}}, "failed": {"Tauc gap, between like materials": "an error in a change of 29%, against a bar of 9% and 24% for predicting no change"}}, "atoms_in_the_cell": {"Ga": 30, "Ge": 12, "Te": 60}, "density_g_per_cm3": 5.307, "youngs_modulus_gpa": 28.411, "mean_coordination": 3.137, "mean_bond_length_angstrom": 2.672, "formation_energy_ev_per_atom": -0.202, "static_dielectric_constant": 17.392, "refractive_index": 3.553, "tauc_gap_ev": 0.724, "bulk_modulus_gpa": 21.572, "shear_modulus_gpa": 11.094, "electronic_dielectric_constant": 11.235, "hse06_gap_between_levels_at_gamma_ev": 0.903, "failures": [], "structure_from_the_learned_potential": {"cubic_cell_side_angstrom": 14.83, "positions_angstrom": {"Ga": [[1.808, 14.78, 7.396], [7.791, 8.731, 6.809], [8.041, 7.264, 2.691], [0.302, 2.242, 5.6], [11.543, 12.62, 2.228], [0.905, 7.806, 4.403], [14.19, 14.562, 10.941], [7.933, 12.812, 8.019], [8.21, 9.64, 10.554], [4.801, 8.647, 11.952], [5.813, 12.598, 11.703], [8.034, 4.684, 5.934], [12.533, 9.21, 14.113], [3.076, 2.298, 10.519], [13.558, 10.205, 5.549], [9.401, 1.285, 1.009], [14.751, 7.053, 0.102], [4.622, 4.833, 11.986], [2.847, 10.402, 7.022], [13.188, 6.307, 7.563], [3.117, 12.076, 1.441], [12.961, 5.795, 11.633], [8.812, 0.498, 4.744], [4.828, 6.808, 5.45], [11.206, 9.824, 8.33], [9.646, 3.315, 2.349], [2.113, 11.492, 10.225], [7.024, 10.267, 14.693], [2.159, 4.865, 3.384], [11.093, 5.967, 0.071]], "Ge": [[1.635, 6.669, 11.613], [5.874, 10.03, 3.19], [12.097, 2.416, 13.032], [10.463, 13.498, 11.41], [3.855, 1.483, 3.628], [11.271, 2.956, 6.133], [14.137, 13.11, 14.537], [6.227, 0.09, 10.984], [0.583, 13.655, 3.189], [6.073, 13.862, 0.883], [6.234, 1.937, 12.687], [5.653, 14.446, 3.555]], "Te": [[7.639, 2.789, 4.051], [5.071, 1.397, 9.115], [6.765, 14.436, 6.158], [12.552, 7.659, 1.493], [11.086, 7.396, 12.692], [9.106, 7.038, 5.093], [2.277, 6.089, 5.809], [2.933, 2.061, 6.145], [6.696, 1.603, 0.47], [13.152, 14.631, 1.945], [3.5, 14.123, 14.743], [11.777, 10.533, 3.693], [10.824, 7.215, 8.28], [1.353, 10.377, 4.833], [4.524, 9.968, 0.743], [11.662, 3.712, 10.863], [11.124, 0.392, 5.823], [3.854, 6.788, 13.573], [5.736, 5.012, 7.014], [1.784, 7.126, 2.001], [12.017, 14.719, 9.605], [10.576, 10.608, 10.752], [4.424, 3.864, 2.722], [4.793, 7.967, 9.435], [13.272, 7.494, 5.201], [9.487, 3.707, 7.821], [0.227, 9.101, 13.337], [11.659, 11.717, 14.444], [12.364, 3.716, 0.423], [7.674, 7.444, 9.163], [14.335, 1.104, 13.17], [5.416, 7.238, 2.907], [8.619, 9.719, 1.859], [13.39, 11.125, 7.893], [7.635, 12.578, 13.614], [5.221, 9.388, 6.102], [0.901, 1.308, 9.474], [1.972, 9.105, 9.086], [0.623, 11.336, 1.469], [11.485, 4.304, 3.92], [6.387, 11.267, 9.492], [2.999, 4.849, 9.891], [13.544, 3.571, 7.362], [0.112, 3.199, 3.179], [3.322, 12.79, 8.164], [8.604, 14.787, 9.774], [9.307, 10.938, 6.663], [1.842, 1.075, 1.867], [9.938, 1.004, 13.29], [8.651, 5.39, 0.919], [14.201, 7.182, 9.824], [3.872, 12.571, 3.933], [14.741, 12.094, 11.449], [3.64, 2.533, 13.098], [3.708, 11.118, 12.356], [0.182, 5.03, 13.245], [9.081, 13.84, 2.438], [14.469, 14.548, 6.012], [7.159, 4.208, 11.839], [7.311, 8.495, 12.775]]}}, "structure_relaxed_by_dft": {"cubic_cell_side_angstrom": 14.922, "positions_angstrom": {"Ga": [[1.779, 14.87, 7.475], [7.793, 8.786, 6.846], [8.115, 7.26, 2.697], [0.288, 2.273, 5.647], [11.655, 12.651, 2.254], [0.917, 7.845, 4.417], [14.241, 14.652, 11.0], [7.926, 12.86, 8.043], [8.242, 9.729, 10.579], [4.88, 8.736, 12.081], [5.905, 12.68, 11.778], [8.071, 4.714, 5.92], [12.588, 9.218, 14.198], [3.107, 2.33, 10.566], [13.677, 10.232, 5.605], [9.447, 1.268, 0.965], [14.839, 7.075, 0.065], [4.612, 4.896, 12.093], [2.776, 10.395, 7.163], [13.263, 6.319, 7.625], [3.15, 12.169, 1.623], [13.051, 5.816, 11.677], [8.862, 0.55, 4.678], [4.877, 6.855, 5.483], [11.266, 9.87, 8.309], [9.771, 3.32, 2.287], [2.234, 11.631, 10.359], [7.151, 10.437, 14.775], [2.136, 4.888, 3.359], [11.103, 5.995, 14.92]], "Ge": [[1.629, 6.763, 11.666], [6.101, 9.967, 3.236], [12.115, 2.436, 13.07], [10.433, 13.565, 11.448], [3.844, 1.523, 3.78], [11.332, 3.023, 6.091], [14.274, 13.154, 14.7], [6.273, 0.1, 11.029], [0.559, 13.65, 3.295], [6.135, 13.99, 0.977], [6.315, 1.939, 12.771], [5.589, 14.562, 3.606]], "Te": [[7.688, 2.848, 3.984], [5.129, 1.472, 9.174], [6.826, 14.586, 6.144], [12.608, 7.621, 1.457], [11.141, 7.43, 12.721], [9.168, 7.096, 5.115], [2.317, 6.114, 5.778], [2.909, 2.113, 6.276], [6.753, 1.657, 0.477], [13.251, 14.675, 1.987], [3.524, 14.229, 0.093], [11.87, 10.576, 3.756], [10.867, 7.253, 8.212], [1.381, 10.417, 4.895], [4.704, 10.144, 0.846], [11.649, 3.783, 10.929], [11.225, 0.473, 5.674], [3.872, 6.877, 13.663], [5.792, 5.039, 7.042], [1.77, 7.168, 1.993], [12.073, 14.725, 9.648], [10.633, 10.668, 10.733], [4.37, 3.84, 2.667], [4.888, 8.02, 9.561], [13.39, 7.51, 5.254], [9.503, 3.657, 7.788], [0.178, 9.121, 13.401], [11.787, 11.766, 14.567], [12.419, 3.77, 0.34], [7.744, 7.499, 9.205], [14.296, 1.02, 13.267], [5.488, 7.236, 2.928], [8.715, 9.748, 1.855], [13.503, 11.113, 7.963], [7.736, 12.747, 13.687], [5.192, 9.426, 6.194], [0.9, 1.325, 9.561], [2.08, 9.191, 9.347], [0.69, 11.335, 1.511], [11.502, 4.441, 3.912], [6.371, 11.322, 9.535], [2.991, 4.901, 9.983], [13.578, 3.592, 7.389], [0.09, 3.188, 3.207], [3.322, 12.85, 8.188], [8.643, 14.855, 9.757], [9.314, 11.026, 6.654], [1.855, 1.036, 2.006], [9.918, 1.083, 13.3], [8.677, 5.398, 0.896], [14.301, 7.191, 9.867], [3.839, 12.674, 4.126], [0.009, 12.22, 11.511], [3.701, 2.505, 13.14], [3.791, 11.236, 12.512], [0.185, 5.053, 13.284], [9.174, 13.89, 2.409], [14.551, 14.665, 6.049], [7.147, 4.253, 11.942], [7.406, 8.636, 12.866]]}}, "run_times": ["melt and quench on a learned NEP in LAMMPS, and an anneal on PET-MAD-S 1.6, 6 runs (98 to 102 atoms): 916 to 1,143 s each on 4 vCPUs (AMD EPYC).", "r²SCAN+rVV10 relaxation in VASP, 6 runs (98 to 102 atoms): 462 to 1,713 s each on 16 vCPUs (AMD EPYC, Intel Xeon).", "r²SCAN response to a field in VASP, 4 runs (98 to 102 atoms): 1,345 to 3,645 s each on 16 vCPUs (AMD EPYC, Intel Xeon).", "r²SCAN+rVV10 force constants in VASP, 4 runs (98 to 102 atoms): 588 to 974 s each on 16 vCPUs (AMD EPYC, Intel Xeon).", "r²SCAN+rVV10 elastic constants in VASP, 6 runs (98 to 102 atoms): 957 to 1,953 s each on 16 vCPUs (AMD EPYC, Intel Xeon).", "HSE06 levels in VASP, 4 runs (98 to 102 atoms): 214 to 521 s each on 16 vCPUs (AMD EPYC).", "r²SCAN optical spectrum in VASP, 4 runs (98 to 102 atoms): 650 to 1,079 s each on 16 vCPUs (AMD EPYC)."]}